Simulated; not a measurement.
{"formula": "Li4CrW3O12", "space_group": "P1", "property": "Bader charges", "method": {"name": "r²SCAN+U (U = 1 eV on Cr and 3 eV on W), with Bader's analysis of the density", "program": "our DFT code", "known_error": "In our tests on over 100 crystals, our DFT code's and VASP's mean charges of an element differed by 0.01 e in the median, and by about 0.3 e at most, in perchlorates, where our DFT code's match a calculation with all the electrons."}, "notes": ["Sites are numbered by element in the order of the structure's list, and are given only where an element's atoms differ by 0.05 e or more.", "A Bader charge is not an oxidation state: in a salt it's usually smaller, and in an alloy it also counts how the atoms share the space.", "Our own script averages the atoms' charges, and gives any maximum of the density on a bond between two like atoms of a non-metal or metalloid to those atoms.", "The values leave out spin–orbit coupling.", "The remaining notes are on the crystal's structure and ground state.", "The gap in r²SCAN+U may be too narrow, but a U on Mo or W can also open a gap in a crystal that is really a metal.", "The magnetic orders were compared without spin–orbit coupling, which is strong on W, and can change which is lowest.", "r²SCAN+U can choose the wrong magnetic order, or give one to a crystal that really has none."], "caution": "The crystal's structure or ground state is in some doubt; see the notes after the results.", "structure": {"cell": {"a": 5.05, "b": 5.383, "c": 7.423, "alpha": 94.54, "beta": 90.29, "gamma": 90.03}, "sites": [["Li", "1a", 0, 0, 0], ["Li", "1a", 0.004, 0.106, 0.4177], ["Li", "1a", 0.4893, 0.4645, 0.0068], ["Li", "1a", 0.5122, 0.4678, 0.481], ["Cr", "1a", 0.5026, 0.0542, 0.1987], ["W", "1a", -0.0092, 0.5546, 0.7229], ["W", "1a", 0.0128, 0.5638, 0.2233], ["W", "1a", 0.4998, 0.0462, 0.6989], ["O", "1a", 0.1323, 0.5558, 0.4557], ["O", "1a", 0.1781, 0.8592, 0.762], ["O", "1a", 0.1914, 0.2624, 0.1413], ["O", "1a", 0.298, 0.7454, 0.1364], ["O", "1a", 0.3015, 0.3733, 0.7626], ["O", "1a", 0.3882, 0.0716, 0.4578], ["O", "1a", 0.6154, 0.0669, 0.9398], ["O", "1a", 0.6925, 0.7317, 0.6353], ["O", "1a", 0.7047, 0.369, 0.2567], ["O", "1a", 0.8178, 0.2559, 0.6306], ["O", "1a", 0.8198, 0.8625, 0.2517], ["O", "1a", 0.867, 0.5598, 0.9515]], "relaxed_in": "r²SCAN+U (U = 1 eV on Cr and 3 eV on W)", "starting_structure": "a calculated one from the Alexandria database"}, "values": {"mean_charges_e": {"Li": 0.91, "Cr": 1.94, "W": 3.12, "O": -1.24}, "charges_of_unlike_sites_e": {"W1": 3.21, "W2": 3.2, "W3": 2.94, "O1": -1.22, "O2": -1.21, "O3": -1.29, "O4": -1.24, "O5": -1.23, "O6": -1.26, "O7": -1.24, "O8": -1.24, "O9": -1.27, "O10": -1.27, "O11": -1.24, "O12": -1.19}, "mean_basin_volumes_Å3": {"Li": 3.0, "Cr": 7.7, "W": 8.9, "O": 12.9}}, "ground_state": {"method": "r²SCAN+U", "program": "our DFT code", "energy_above_hull_meV_per_atom": 35, "magnetic_order": "antiferromagnetic"}, "notes_on_the_results": {"notes": ["The remaining notes are on the crystal's structure and ground state.", "Learned potentials relaxed some other structures of this formula and put them higher, and DFT didn't calculate them, so one may still be lower."]}, "run_times": {"this_property": ["Our DFT code, r²SCAN+U single point with Bader charges (40 atoms, 100 k-points, spin-polarised): 3.3 min on 16 vCPUs (Intel Xeon)."]}}